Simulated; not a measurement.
{"material": "amorphous AlGaO₃ on InGaAs₂", "family": "amorphous insulators on silicon, germanium and other cubic channels", "design": {"channel": "InGaAs2", "host": "Ga", "guest": "Al", "share": 0.5, "nitrogen": 0}, "what": "one cell of amorphous AlGaO₃", "formula": "Al25Ga25O75", "method": "Quenched from the melt with the learned potential PET-MAD, which also gave the vibrations, and relaxed with its cell in r²SCAN (our DFT code). The gap with vibrations is from one snapshot, so its difference from the gap at rest is noisy. A gap is at Γ. It passes over one filled level for every 20 anions, and up to as many empty ones that are spread over fewer than ten atoms. The optical permittivity is from r²SCAN in VASP.", "check_against_measurements": {"summary": "This method failed its check, against internal photoemission from one group on 12 channels and photoemission from seven groups on silicon. Between channels, a change in the insulator's conduction edge over the channel's valence edge was 0.68 eV off (root mean square), where 0.5 was allowed and predicting no change gives 0.70. A change of insulator was 0.69 eV off for electrons, against 0.64, and 0.87 for holes, against 0.92. Without silica, both were about twice as far off as predicting no change. Against internal photoemission, the conduction edges of insulators other than silica lay 0.5 eV too low on silicon, on average, and 0.5 eV too high on germanium. Barriers for holes were 0.7 eV too high on average, and Al₂O₃'s and HfO₂'s on silicon 0.9 to 2.3 eV too high. Nine of the alloy channels weren't compared, SiGe among them. The channel's gap, which the barrier for electrons subtracts, is unchecked, as are the density, the permittivity and the bonds.", "properties": {}}, "caveats": ["By our own rule, a cell is partly crystallised if its cations' strongest Bragg peak is over half a perfect crystal's. Glassy ones have 0.15 to 0.4 of it, and some lie between.", "The hybrid's gaps of these glasses can miss those of real films by about 2 eV either way. Silica's is 9.9 eV against a measured 8.9 (Afanas'ev and Stesmans, 2000)."], "quench_ps": 14.7, "partly_crystallised": false, "density_g_cm3": 3.503, "optical_permittivity_zz": 2.712, "gap_ev": {"r2scan": 3.258, "hse06": 4.384, "dielectric_dependent_pbe0": 6.306, "dielectric_dependent_pbe0_with_vibrations": 6.24}, "cations": {"Al": {"anions_around": 4.12, "median_bond_angstrom": 1.776}, "Ga": {"anions_around": 4.32, "median_bond_angstrom": 1.88}}, "largest_force_left_ev_angstrom": 0.044, "structure_from_learned_potential": {"lattice_angstrom": [[11.979, 0.0, 0.0], [0.0, 11.979, 0.0], [0.0, 0.0, 11.979]], "sites_fractional": [["Al", 0.5326, 0.1064, 0.3544], ["O", 0.6945, 0.2277, 0.8125], ["O", 0.623, 0.5742, 0.8127], ["O", 0.6214, 0.1132, 0.4734], ["Al", 0.5673, 0.6931, 0.7563], ["O", 0.0408, 0.7943, 0.2441], ["O", 0.7933, 0.2609, 0.5467], ["Al", 0.5424, 0.5835, 0.1731], ["O", 0.8392, 0.0567, 0.4294], ["Ga", 0.6542, 0.1292, 0.9188], ["Ga", 0.3147, 0.5846, 0.7198], ["O", 0.0495, 0.6936, 0.4603], ["O", 0.2418, 0.1816, 0.2417], ["Al", 0.5373, 0.2912, 0.1441], ["O", 0.1794, 0.3579, 0.8394], ["Ga", 0.1609, 0.942, 0.6058], ["O", 0.8517, 0.8352, 0.5506], ["O", 0.8588, 0.9039, 0.8082], ["O", 0.2417, 0.6498, 0.5987], ["O", 0.6314, 0.9875, 0.8444], ["O", 0.0519, 0.1204, 0.0967], ["Al", 0.9843, 0.0498, 0.4391], ["O", 0.1771, 0.9167, 0.045], ["Ga", 0.3342, 0.9202, 0.0361], ["O", 0.3957, 0.5914, 0.1778], ["Al", 0.9394, 0.2976, 0.5358], ["O", 0.6757, 0.4513, 0.3736], ["O", 0.732, 0.2305, 0.3067], ["Ga", 0.7874, 0.2488, 0.1588], ["O", 0.2508, 0.4303, 0.2136], ["Al", 0.7237, 0.9193, 0.7503], ["Ga", 0.9785, 0.6721, 0.3243], ["O", 0.8107, 0.1094, 0.9581], ["Al", 0.9717, 0.3944, 0.2827], ["Al", 0.1052, 0.8993, 0.3307], ["O", 0.3092, 0.51, 0.0058], ["Ga", 0.0586, 0.6554, 0.812], ["Al", 0.2531, 0.3892, 0.548], ["O", 0.931, 0.8908, 0.0604], ["O", 0.33, 0.4385, 0.6761], ["Al", 0.56, 0.9835, 0.5412], ["Ga", 0.0296, 0.374, 0.7916], ["Ga", 0.7034, 0.5848, 0.938], ["O", 0.4344, 0.6792, 0.6826], ["O", 0.0188, 0.6477, 0.6646], ["Al", 0.1513, 0.1579, 0.584], ["O", 0.2218, 0.0638, 0.5009], ["Al", 0.0959, 0.1548, 0.2306], ["O", 0.1332, 0.4633, 0.5211], ["Ga", 0.7501, 0.3349, 0.4166], ["O", 0.0473, 0.0398, 0.3067], ["O", 0.0567, 0.8652, 0.6938], ["O", 0.1686, 0.6705, 0.1015], ["O", 0.8976, 0.3549, 0.158], ["Ga", 0.0701, 0.8026, 0.0787], ["O", 0.627, 0.0332, 0.2618], ["Ga", 0.4908, 0.9281, 0.802], ["O", 0.3832, 0.2248, 0.8186], ["Al", 0.2933, 0.3132, 0.7561], ["O", 0.6125, 0.8637, 0.4634], ["O", 0.0298, 0.0402, 0.9043], ["O", 0.9815, 0.3467, 0.6591], ["Al", 0.3534, 0.7419, 0.5669], ["O", 0.3966, 0.7848, 0.0381], ["Al", 0.7593, 0.0832, 0.307], ["O", 0.9071, 0.3747, 0.4117], ["Ga", 0.7626, 0.1125, 0.5665], ["Al", 0.5947, 0.7764, 0.9929], ["O", 0.0243, 0.1774, 0.5055], ["O", 0.4468, 0.0136, 0.4292], ["O", 0.6039, 0.6528, 0.2853], ["O", 0.4756, 0.9419, 0.6542], ["O", 0.9367, 0.3065, 0.8967], ["O", 0.8363, 0.6428, 0.3316], ["O", 0.2456, 0.9061, 0.3248], ["O", 0.5216, 0.1179, 0.0014], ["O", 0.3981, 0.0116, 0.1468], ["O", 0.0801, 0.4469, 0.05], ["O", 0.0206, 0.5124, 0.8609], ["O", 0.74, 0.7439, 0.9421], ["O", 0.3765, 0.9821, 0.8921], ["Ga", 0.9288, 0.4236, 0.0074], ["Ga", 0.872, 0.8167, 0.9352], ["O", 0.6175, 0.8907, 0.0731], ["Ga", 0.1761, 0.4849, 0.9288], ["Ga", 0.9153, 0.0464, 0.0511], ["Ga", 0.986, 0.9993, 0.7623], ["O", 0.0783, 0.2923, 0.2888], ["O", 0.8415, 0.1005, 0.183], ["O", 0.8107, 0.5113, 0.0064], ["Ga", 0.9846, 0.7833, 0.5798], ["Ga", 0.7152, 0.783, 0.551], ["O", 0.2849, 0.8703, 0.5578], ["O", 0.6585, 0.6533, 0.494], ["O", 0.5253, 0.436, 0.164], ["O", 0.4792, 0.1942, 0.2473], ["O", 0.2133, 0.6129, 0.8335], ["O", 0.6696, 0.7865, 0.6996], ["O", 0.2242, 0.2696, 0.633], ["O", 0.6944, 0.9933, 0.6265], ["O", 0.395, 0.2935, 0.0885], ["Al", 0.353, 0.1593, 0.1505], ["Al", 0.3896, 0.1294, 0.9219], ["O", 0.0319, 0.5312, 0.2697], ["O", 0.6626, 0.2577, 0.0794], ["Ga", 0.5473, 0.734, 0.4056], ["O", 0.0496, 0.9192, 0.4762], ["Al", 0.3737, 0.4422, 0.1268], ["O", 0.4061, 0.7224, 0.4373], ["Al", 0.111, 0.5984, 0.5548], ["Al", 0.7119, 0.589, 0.3716], ["Ga", 0.8421, 0.2008, 0.8275], ["Al", 0.2277, 0.3179, 0.3064], ["O", 0.012, 0.7424, 0.9312], ["O", 0.8839, 0.1096, 0.7056], ["O", 0.3005, 0.3337, 0.426], ["O", 0.5231, 0.7872, 0.862], ["O", 0.2707, 0.1249, 0.0141], ["Al", 0.3113, 0.964, 0.4383], ["O", 0.1195, 0.0655, 0.6926], ["Ga", 0.3212, 0.6609, 0.0653], ["O", 0.5909, 0.6361, 0.0458], ["Ga", 0.5529, 0.0093, 0.1258], ["Al", 0.14, 0.0567, 0.9968], ["Ga", 0.1415, 0.5292, 0.1643]]}, "structure_after_r2scan": {"lattice_angstrom": [[12.116, -0.016, -0.281], [-0.016, 11.926, -0.062], [-0.281, -0.062, 11.874]], "sites_fractional": [["Al", 0.5306, 0.1035, 0.3567], ["O", 0.6898, 0.2297, 0.8135], ["O", 0.6261, 0.5744, 0.8123], ["O", 0.6171, 0.1166, 0.4796], ["Al", 0.5704, 0.6955, 0.7589], ["O", 0.0396, 0.7915, 0.2414], ["O", 0.7947, 0.2621, 0.5401], ["Al", 0.546, 0.5817, 0.171], ["O", 0.8341, 0.0547, 0.4281], ["Ga", 0.6497, 0.1429, 0.9289], ["Ga", 0.3155, 0.5897, 0.7267], ["O", 0.0503, 0.6957, 0.4561], ["O", 0.2456, 0.1805, 0.2443], ["Al", 0.5363, 0.287, 0.1423], ["O", 0.1754, 0.3546, 0.8382], ["Ga", 0.1592, 0.9424, 0.6087], ["O", 0.8515, 0.8346, 0.5461], ["O", 0.857, 0.9089, 0.8087], ["O", 0.2415, 0.6553, 0.6031], ["O", 0.6328, 0.9944, 0.8527], ["O", 0.0537, 0.1193, 0.1005], ["Al", 0.9779, 0.0479, 0.4369], ["O", 0.175, 0.9164, 0.0437], ["Ga", 0.3291, 0.9162, 0.031], ["O", 0.4017, 0.591, 0.1753], ["Al", 0.9379, 0.2971, 0.5301], ["O", 0.6773, 0.455, 0.3716], ["O", 0.73, 0.2292, 0.2956], ["Ga", 0.789, 0.2394, 0.1475], ["O", 0.2557, 0.4308, 0.2162], ["Al", 0.7191, 0.9257, 0.7573], ["Ga", 0.9768, 0.6689, 0.3181], ["O", 0.8127, 0.1246, 0.9678], ["Al", 0.9757, 0.3893, 0.279], ["Al", 0.1012, 0.8981, 0.3324], ["O", 0.3076, 0.5047, 0.0051], ["Ga", 0.0622, 0.6564, 0.8091], ["Al", 0.2573, 0.3919, 0.5479], ["O", 0.9356, 0.8913, 0.059], ["O", 0.3283, 0.442, 0.6837], ["Al", 0.5576, 0.9854, 0.5459], ["Ga", 0.0263, 0.3747, 0.7855], ["Ga", 0.709, 0.5811, 0.9401], ["O", 0.4346, 0.6821, 0.6884], ["O", 0.0225, 0.6467, 0.6589], ["Al", 0.1482, 0.1595, 0.5845], ["O", 0.2196, 0.0658, 0.5049], ["Al", 0.1008, 0.1528, 0.2368], ["O", 0.1433, 0.4688, 0.5068], ["Ga", 0.7506, 0.3352, 0.407], ["O", 0.0438, 0.0397, 0.3077], ["O", 0.055, 0.8664, 0.6945], ["O", 0.1688, 0.6668, 0.1035], ["O", 0.9017, 0.3431, 0.1519], ["Ga", 0.073, 0.8007, 0.0788], ["O", 0.6223, 0.0301, 0.2656], ["Ga", 0.4932, 0.9296, 0.8091], ["O", 0.3786, 0.2239, 0.8199], ["Al", 0.2895, 0.3158, 0.7587], ["O", 0.6063, 0.8647, 0.4676], ["O", 0.0253, 0.044, 0.9037], ["O", 0.9894, 0.3648, 0.6443], ["Al", 0.3528, 0.7445, 0.5704], ["O", 0.3853, 0.7796, 0.0261], ["Al", 0.7563, 0.0809, 0.3013], ["O", 0.9066, 0.3692, 0.4018], ["Ga", 0.7605, 0.1138, 0.5655], ["Al", 0.612, 0.7741, 0.9964], ["O", 0.0199, 0.1756, 0.5047], ["O", 0.4426, 0.016, 0.4319], ["O", 0.6026, 0.6564, 0.287], ["O", 0.4788, 0.9428, 0.6588], ["O", 0.9356, 0.3084, 0.8872], ["O", 0.8362, 0.6422, 0.329], ["O", 0.2394, 0.9093, 0.3274], ["O", 0.5157, 0.1151, 0.0034], ["O", 0.3961, 0.0074, 0.1461], ["O", 0.0822, 0.441, 0.0502], ["O", 0.0239, 0.5141, 0.8577], ["O", 0.7495, 0.7412, 0.9468], ["O", 0.3736, 0.9788, 0.8894], ["Ga", 0.9325, 0.4165, 0.0065], ["Ga", 0.8776, 0.8162, 0.9309], ["O", 0.6197, 0.8878, 0.0813], ["Ga", 0.1729, 0.4824, 0.9286], ["Ga", 0.9176, 0.0457, 0.0524], ["Ga", 0.9841, 0.0015, 0.7591], ["O", 0.086, 0.2925, 0.2923], ["O", 0.8389, 0.0916, 0.1825], ["O", 0.8168, 0.506, 0.0076], ["Ga", 0.9838, 0.782, 0.5755], ["Ga", 0.7148, 0.7894, 0.5562], ["O", 0.2829, 0.8729, 0.5615], ["O", 0.6628, 0.6555, 0.4968], ["O", 0.5278, 0.4331, 0.1616], ["O", 0.4808, 0.1927, 0.2474], ["O", 0.2142, 0.6155, 0.8368], ["O", 0.6703, 0.7898, 0.7044], ["O", 0.2214, 0.2738, 0.6306], ["O", 0.695, 0.9948, 0.6295], ["O", 0.3919, 0.2911, 0.0896], ["Al", 0.3518, 0.1568, 0.1516], ["Al", 0.3831, 0.1265, 0.9214], ["O", 0.0301, 0.5283, 0.2645], ["O", 0.6576, 0.2536, 0.0715], ["Ga", 0.5444, 0.7308, 0.4094], ["O", 0.046, 0.9189, 0.4759], ["Al", 0.3749, 0.4404, 0.1286], ["O", 0.4061, 0.7219, 0.4427], ["Al", 0.1139, 0.5999, 0.551], ["Al", 0.7139, 0.5934, 0.3731], ["Ga", 0.8358, 0.2, 0.8282], ["Al", 0.2348, 0.3189, 0.3094], ["O", 0.0143, 0.7423, 0.9283], ["O", 0.881, 0.1146, 0.7043], ["O", 0.3113, 0.3341, 0.4308], ["O", 0.5327, 0.7892, 0.8676], ["O", 0.2679, 0.1222, 0.0123], ["Al", 0.308, 0.9681, 0.4432], ["O", 0.1154, 0.0682, 0.6926], ["Ga", 0.3175, 0.6569, 0.0636], ["O", 0.6013, 0.6337, 0.0478], ["Ga", 0.5475, 0.0044, 0.1257], ["Al", 0.1365, 0.0569, 0.9987], ["Ga", 0.1429, 0.5268, 0.1673]]}, "run_times": ["r²SCAN and HSE06 on the channel's crystal in our DFT code (8 atoms): 279 s on 16 vCPUs (AMD EPYC).", "melt, quench and vibrations of the glass with PET-MAD, 6 runs (125 atoms): 2,563 to 3,198 s each on 4 vCPUs (AMD EPYC).", "r²SCAN relaxation of the glass in our DFT code, 6 runs (125 atoms): 83 to 258 s each on 16 vCPUs (AMD EPYC).", "levels of the glass in our DFT code, once with HSE06 and twice with dielectric-dependent PBE0, 6 runs (125 atoms): 264 to 330 s each on 16 vCPUs (AMD EPYC).", "melt and quench of the insulator on the channel with PET-MAD, 10 runs (270 atoms): 1,640 to 2,288 s each on 16 vCPUs (AMD EPYC).", "r²SCAN relaxation of the stack in our DFT code, 10 runs (270 atoms): 268 to 981 s each on 16 vCPUs (AMD EPYC, Intel Xeon)."]}